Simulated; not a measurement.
{"series": "Exchange of hydroxide, oxide or water for C₂H₅NO₂, to give M(VI) with 1 × glycinate, at a net charge of −2", "what_changes": "the element M", "about": "These values are gathered from the members' own records, and the series may have further members that aren't given here. A pair of members is compared in the methods that have both. The methods disagree on it if two put it in opposite orders, each by more than any stated margin, and it's otherwise too close to tell if one is within that margin. Signs are counted likewise. A percentage is null where the mean size is within the margin. Agreement between methods doesn't show that they're right.", "quantities": [{"quantity": "log₁₀ K of exchange, with 12 outer waters", "methods_and_checks": ["Single points in def2-TZVPD and SMD water, with any CCSD(T) in a local approximation (DLPNO) and near its basis limit, on B3LYP-D4's structures and vibrations of the lowest forms that a learned potential proposed, at 25 °C. Any CCSD(T) has ωB97M-V's outer waters. All methods share their arrangements, which scatter by about 6 kJ/mol a solute, so small differences between members may be chance. We found too few measured constants of this sort to check it. As a rough guide, this is the check of our binding constants. Against 553 binding constants that were measured, or follow from measured constants, ωB97M-V's values with 12 outer waters were 2.5 powers of ten off on average (50% of their mean size), with a mean error of +1.8.", "The local approximation can err more for a metal's oxo ions than for other species. On seven such reactions it was within 0.04 eV of canonical CCSD(T) for four, and off by 1.0, 2.2 and 2.3 powers of ten for the rest, the last being for HMnO₄'s pKa with no outer waters, which it puts at −2.0 against the canonical −4.3 (about 50% off)."], "members": [{"member": "Mo", "note": "[MoO₄]²⁻ + C₂H₅NO₂ ⇌ [MoO₃(C₂H₄NO₂)(OH)]²⁻.", "ωB97M-V": -6.7, "PBE0-D3(BJ)": -8.7, "r²SCAN-D4": -8.8, "CCSD(T)": -6.6}, {"member": "W", "note": "[WO₄]²⁻ + C₂H₅NO₂ ⇌ [WO₃(C₂H₄NO₂)(OH)]²⁻.", "ωB97M-V": -0.2, "PBE0-D3(BJ)": -3.3, "r²SCAN-D4": -1.4, "CCSD(T)": -0.6}], "agreement": {"margin": 0.5, "all methods": {"on_each_member's_sign": {"agree": 1, "disagree": 0, "too_close_to_tell": 1}, "on_each_pair's_order": {"agree": 1, "disagree": 0}}, "PBE0-D3(BJ) against ωB97M-V": {"on_each_member's_sign": {"agree": 1, "disagree": 0, "too_close_to_tell": 1}, "on_each_pair's_order": {"agree": 1, "disagree": 0}, "mean_difference": -2.55, "mean_absolute_difference_as_percent_of_the_mean_size": 73.9, "mean_absolute_difference_in_changes_between_members_as_percent_of_their_mean_size": 16.9}, "r²SCAN-D4 against ωB97M-V": {"on_each_member's_sign": {"agree": 1, "disagree": 0, "too_close_to_tell": 1}, "on_each_pair's_order": {"agree": 1, "disagree": 0}, "mean_difference": -1.65, "mean_absolute_difference_as_percent_of_the_mean_size": 47.8, "mean_absolute_difference_in_changes_between_members_as_percent_of_their_mean_size": 13.8}, "CCSD(T) against ωB97M-V": {"on_each_member's_sign": {"agree": 1, "disagree": 0, "too_close_to_tell": 1}, "on_each_pair's_order": {"agree": 1, "disagree": 0}, "mean_difference": -0.15, "mean_absolute_difference_as_percent_of_the_mean_size": 7.2, "mean_absolute_difference_in_changes_between_members_as_percent_of_their_mean_size": 7.7}}}, {"quantity": "log₁₀ K of exchange, with no outer waters", "methods_and_checks": ["Single points in def2-TZVPD and SMD water, with any CCSD(T) in a local approximation (DLPNO) and near its basis limit, on B3LYP-D4's structures and vibrations of the lowest forms that a learned potential proposed, at 25 °C. Each species' form was chosen by ωB97M-V, allowing for outer waters, and so needn't be its lowest without them, or in another method. We found too few measured constants of this sort to check it. As a rough guide, this is the check of our binding constants. Against 553 binding constants that were measured, or follow from measured constants, ωB97M-V's values with no outer waters were 9.3 powers of ten off on average (185% of their mean size), with a mean error of +9.3.", "The local approximation can err more for a metal's oxo ions than for other species. On seven such reactions it was within 0.04 eV of canonical CCSD(T) for four, and off by 1.0, 2.2 and 2.3 powers of ten for the rest, the last being for HMnO₄'s pKa with no outer waters, which it puts at −2.0 against the canonical −4.3 (about 50% off)."], "members": [{"member": "Mo", "note": "[MoO₄]²⁻ + C₂H₅NO₂ ⇌ [MoO₃(C₂H₄NO₂)(OH)]²⁻.", "ωB97M-V": -3.4, "PBE0-D3(BJ)": -3.8, "r²SCAN-D4": -3.4, "LC-ωPBE-D3(BJ)": -3.8, "CCSD(T)": -3.4}, {"member": "W", "note": "[WO₄]²⁻ + C₂H₅NO₂ ⇌ [WO₃(C₂H₄NO₂)(OH)]²⁻.", "ωB97M-V": -0.5, "PBE0-D3(BJ)": -2.2, "r²SCAN-D4": -1.1, "LC-ωPBE-D3(BJ)": -0.8, "CCSD(T)": -0.9}], "agreement": {"margin": 0.5, "all methods": {"on_each_member's_sign": {"agree": 1, "disagree": 0, "too_close_to_tell": 1}, "on_each_pair's_order": {"agree": 1, "disagree": 0}}, "PBE0-D3(BJ) against ωB97M-V": {"on_each_member's_sign": {"agree": 1, "disagree": 0, "too_close_to_tell": 1}, "on_each_pair's_order": {"agree": 1, "disagree": 0}, "mean_difference": -1.05, "mean_absolute_difference_as_percent_of_the_mean_size": 53.8, "mean_absolute_difference_in_changes_between_members_as_percent_of_their_mean_size": 44.8}, "r²SCAN-D4 against ωB97M-V": {"on_each_member's_sign": {"agree": 1, "disagree": 0, "too_close_to_tell": 1}, "on_each_pair's_order": {"agree": 1, "disagree": 0}, "mean_difference": -0.3, "mean_absolute_difference_as_percent_of_the_mean_size": 15.4, "mean_absolute_difference_in_changes_between_members_as_percent_of_their_mean_size": 20.7}, "LC-ωPBE-D3(BJ) against ωB97M-V": {"on_each_member's_sign": {"agree": 1, "disagree": 0, "too_close_to_tell": 1}, "on_each_pair's_order": {"agree": 1, "disagree": 0}, "mean_difference": -0.35, "mean_absolute_difference_as_percent_of_the_mean_size": 17.9, "mean_absolute_difference_in_changes_between_members_as_percent_of_their_mean_size": 3.4}, "CCSD(T) against ωB97M-V": {"on_each_member's_sign": {"agree": 1, "disagree": 0, "too_close_to_tell": 1}, "on_each_pair's_order": {"agree": 1, "disagree": 0}, "mean_difference": -0.2, "mean_absolute_difference_as_percent_of_the_mean_size": 10.3, "mean_absolute_difference_in_changes_between_members_as_percent_of_their_mean_size": 13.8}}}, {"quantity": "the product's shortest bond from the centre to that ligand, in Å", "methods_and_checks": ["B3LYP-D4 in C-PCM water, with no outer waters. Each species' form was chosen by ωB97M-V, allowing for outer waters, and so needn't be its lowest without them, or in another method."], "members": [{"member": "Mo", "note": "In [MoO₃(C₂H₄NO₂)(OH)]²⁻.", "B3LYP-D4": 2.578}, {"member": "W", "note": "In [WO₃(C₂H₄NO₂)(OH)]²⁻.", "B3LYP-D4": 2.256}]}]}